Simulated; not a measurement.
{"formula": "BiVO4", "space_group": "I4_1/a", "property": "point defect", "of": {"defect": "V on Bi's site"}, "method": {"name": "HSE06 supercell at one k-point, with the atoms held where r²SCAN left them after a search in PBEsol, and corrected for its size", "program": "VASP 6.6.1, with our DFT code for the band gap and the permittivities, and pydefect 0.10.1 for the correction", "known_error": "This sort of defect wasn't checked systematically, but donors' levels deeper than 0.1 eV were 0.3 eV from measured ones on average, and anion vacancies' 0.5 eV."}, "notes": ["Charges from +2 to −4 were calculated, in a supercell of 60 atoms whose images lie 10.0 Å apart. There, at one mean-value k-point, away from Γ, VASP relaxed 35 defect structures with PBEsol, and then, with r²SCAN, the best at each charge that the defect held. A relaxation stops, often at its first step in the second functional, once it is predicted to gain under 4 meV more in the first or 8 meV in the second, and that gain is counted. One that runs out of steps may have up to 50 meV left. The size correction (after Kumagai and Oba) uses a static permittivity of 67 to 90 by axis.", "Where V has a partly filled d or f shell, its levels are less sure, since its structures and spins are r²SCAN's, and a hybrid too can misplace such a shell.", "In such a compound of Bi and V, HSE06's gap may be too wide as well as too narrow, and the levels' depths err with it.", "The remaining notes are on the crystal's structure and ground state.", "With spin–orbit coupling a gap in r²SCAN is usually too narrow, so it needn't be nearer the real one than the gap without."], "caution": "Some of these results are doubtful; see the notes after them.", "values": {"host_band_gap_eV": 3.29, "stable_charges": [2, 1, 0, -1], "transition_levels": [{"charges": "+2/+1", "above_valence_band_eV": 0.55, "below_conduction_band_eV": 2.74}, {"charges": "+1/0", "above_valence_band_eV": 1.4, "below_conduction_band_eV": 1.89}, {"charges": "0/-1", "above_valence_band_eV": 2.5, "below_conduction_band_eV": 0.79}]}, "structure": {"origin_choice": 2, "cell": {"a": 5.121, "c": 11.621}, "sites": [["Bi", "4a", 0, 0.25, 0.125], ["V", "4b", 0, 0.25, 0.625], ["O", "16f", 0.1391, 0.0011, 0.7037]], "relaxed_in": "r²SCAN", "starting_structure": "a calculated one from the Materials Project"}, "ground_state": {"method": "r²SCAN", "program": "our DFT code", "energy_above_hull_meV_per_atom": 0, "magnetic_order": "none"}, "notes_on_the_results": {"notes": ["VASP then ran HSE06 on four of the defect's structures and on the perfect cell, with the atoms held. Those are the states that were stable in r²SCAN or might become so, and the hybrid hasn't tested any other charge. The valence-band top is the perfect cell's highest level, moved by r²SCAN's step from its k-point to the true top, and the gap of 3.3 eV is HSE06's by our DFT code. These values leave out spin–orbit coupling, which narrows the ground state's gap by 0.14 eV.", "As the Fermi level rises through the gap, the defect's charge goes from +2 to +1, then 0, then −1. (+2/+1) lies 0.55 eV above the valence-band top and 2.74 eV below the conduction-band bottom. (+1/0) lies 1.40 eV above the valence-band top and 1.89 eV below the conduction-band bottom. (0/−1) lies 2.50 eV above the valence-band top and 0.79 eV below the conduction-band bottom.", "Counting from the valence-band top, the study from r²SCAN's energies, in the same gap, has (+2/+1) at 1.13 eV; (+1/0) at 1.62 eV; (0/−1) at 2.35 eV.", "At a charge of +2, it has 6 O at 1.78 to 2.07 Å, where Bi had 8 O at 2.43 to 2.47 Å, and lies 0.5 Å off the site, and 2 O atoms have moved 0.9 Å towards the defect's site. At a charge of +1, with one unpaired electron and 85% of the atoms' spin on one V, it has 5 O at 1.84 to 2.13 Å, where Bi had 8 O at 2.43 to 2.47 Å, and lies 0.7 Å off the site. At a charge of 0, with two unpaired electrons and 90% of the atoms' spin on one V, it has 5 O at 1.94 to 2.10 Å, where Bi had 8 O at 2.43 to 2.47 Å, and lies 0.6 Å off the site. At a charge of −1, with three unpaired electrons and 82% of the atoms' spin on one V, it has 5 O at 1.99 to 2.23 Å, where Bi had 8 O at 2.43 to 2.47 Å, and lies 0.6 Å off the site.", "At a charge of +2, HSE06 leaves a force of 0.9 eV/Å, net of any in the perfect cell, on an atom, so that state might gain up to some tenths of an eV by relaxing.", "Places off the site weren't searched at a charge of +2, and so small an ion may lie lower at one. Only the nearest neighbours are listed, so longer bonds may be left out.", "The remaining notes are on the crystal's structure and ground state.", "The crystal's relaxation began in space group C2/c with 12 atoms in the primitive cell, and ended within 0.03 Å of the higher symmetry of space group I4_1/a.", "Without spin–orbit coupling, a wide gap in r²SCAN of an oxide of Bi is typically within about 10% of the measured edge of absorption."]}, "run_times": {"this_property": ["Our DFT code, r²SCAN single point, 2 runs (12 atoms): 6 s (75 k-points) and 16 s (256 k-points) on 4 vCPUs (AMD EPYC).", "Our DFT code, r²SCAN single point with band energies (12 atoms, 75 k-points, bands at 125 k-points): 9 s on 16 vCPUs (AMD EPYC).", "Our DFT code, r²SCAN single point with band energies (12 atoms, 128 k-points, bands at 4 k-points): 12 s on 4 vCPUs (AMD EPYC).", "Our DFT code, HSE06 single point with band energies (12 atoms, 75 k-points, bands at 7 k-points): 92 s on 16 vCPUs (AMD EPYC).", "Our DFT code, r²SCAN DFPT Γ-point phonons, permittivity and Born charges with their ground state (12 atoms, 96 k-points, further k-points of its own for the field's response): 28 s on 16 vCPUs (AMD EPYC).", "Our DFT code, r²SCAN DFPT Γ-point phonons with their ground state (12 atoms, 384 k-points): 54 s on 16 vCPUs (AMD EPYC).", "pydefect, finite-size charge corrections, 35 runs: 2 to 4 s each on 4 vCPUs, summing to 86 s.", "Its runs, timed or not, include those on the perfect crystal, and the semilocal search for the defect's structures."]}}